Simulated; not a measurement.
{"formula": "Tl5Pu3O12", "space_group": "P-62m", "property": "magnetic ground state among collinear orders", "method": {"name": "r²SCAN+U (U = 1 eV on Pu)", "program": "dft", "known_error": "Our tests don't give its error for the magnetic order of a compound of Np or Pu, and it can choose the wrong order, or give one to a crystal that really has none."}, "notes": ["The moments are spins alone, and a site's is that within a sphere whose radius is about 0.4 of its atom's shortest bond.", "A label such as O1 counts that element's sites, in the structure's order.", "The values with spin–orbit coupling rest on a further run, with no atom moved and the spins started along c. All the others leave it out. A small change in an actinide's spin doesn't show that the coupling matters little.", "The polarisation is averaged over about 0.1 eV.", "The moments on plutonium are the spins alone, without the orbital moment, which opposes the spin and is usually as large or larger. The real moments on plutonium, and their order, may be quite different, or they may vanish."], "caution": "Some of these results are doubtful; see the notes after them.", "values": {"magnetic_order": "ferromagnetic", "kind_of_order_is_decided_in_this_method": false, "net_moment_μB_per_formula_unit": 5.0, "magnetisation_T": 0.16, "site_moments_μB": {"Pu": 1.69, "O1": -0.13, "O2": -0.13, "O3": -0.11}, "spin_polarisation_at_fermi_level_percent": 100, "whole_band_gap_of_the_insulating_spin_eV": 1.94, "with_spin_orbit": {"sizes_of_spin_moments_μB": {"Pu": 1.54}, "net_spin_moment_μB_per_formula_unit": 4.67}, "without_it_on_the_same_k_points": {"sizes_of_spin_moments_μB": {"Pu": 1.69}, "net_spin_moment_μB_per_formula_unit": 5.0}, "list_of_orders": [{"order": "parallel spins", "energy_meV_per_magnetic_atom": 0}, {"order": "spins opposed in none of the Pu–Pu pairs at 3.48 Å, 1/3 at 6.30 Å and 2/3 at 6.56 Å", "energy_meV_per_magnetic_atom": 0.0}, {"order": "spins opposed in none of the Pu–Pu pairs at 3.48 Å, 2/3 at 6.30 Å and 2/3 at 6.56 Å", "energy_meV_per_magnetic_atom": 0.1}, {"order": "spins opposed in none of the Pu–Pu pairs at 3.48 Å, 2/3 at 6.30 Å and none at 6.56 Å", "energy_meV_per_magnetic_atom": 0.1}, {"order": "spins opposed in all of the Pu–Pu pairs at 3.48 Å, none at 6.30 Å and none at 6.56 Å", "energy_meV_per_magnetic_atom": 169}]}, "structure": {"cell": {"a": 11.06, "c": 3.475}, "sites": [["Tl", "2c", "1/3", "2/3", 0], ["Tl", "3f", 0.2769, 0, 0], ["Pu", "3g", 0.6576, 0, 0.5], ["O", "3f", 0.5385, 0, 0], ["O", "3f", 0.7773, 0, 0], ["O", "6k", 0.1938, 0.7586, 0.5]], "relaxed_in": "r²SCAN+U (U = 1 eV on Pu)", "starting_structure": "a calculated one from the Alexandria database"}, "ground_state": {"method": "r²SCAN+U", "program": "dft", "energy_above_hull_meV_per_atom": 210}, "notes_on_the_results": {"notes": ["By their coarse meshes of k-points, the list's energies can be several meV off.", "The magnetic order is undecided, since the lowest states are too close to rank with confidence. One of them has opposed spins and no net moment, and the values are for another.", "This is the lowest state found from ten collinear starts. The list's distances and energies, per Pu, are from rougher runs with fewer k-points, on the structure relaxed from parallel spins. With the full k-points, and relaxed only where that promised a gain, the best other state lies within 0.1 meV per Pu of it. The best other state turns over less often than the simplest orders do, as with two layers up and two down, or unevenly, as with one spin in four. Against parallel spins, the lowest of the simplest lies at +164 meV per Pu with the full k-points. The list leaves out further states, from +82 up.", "The electrons with a U may settle in several states, and this is the lowest that a search found in this cell. A run that starts from free atoms' orbitals, with high parallel spins, ends instead in another metallic state. That lies 19 meV per atom above the lowest state that a search of the orbitals finds, with both on a starting guess that a learned potential had relaxed and DFT hadn't.", "It is a half-metal, with its gap in the minority spin.", "The crystal comes out as a metal with its U, which suits insulators: a U favours moments, and an order of charges or orbitals that would open a gap can be missed."]}}